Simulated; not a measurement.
{"formula": "VFe2Rh3", "space_group": "Cmmm", "property": "orbital make-up of the electronic states", "method": {"name": "r²SCAN, with Löwdin's projections of the states", "program": "our DFT code", "known_error": "In our tests on 61 crystals, our DFT code and VASP agreed within 0.05 eV on a centre and 1 point on a share nine times in ten, but another choice of orbitals often changes a share by 10 to 60% of itself, and typically moves a centre by 0.1 eV, or by 0.3 for an early metal's d and 0.7 for a metal's p."}, "notes": ["Our DFT code projects the states on free atoms' orbitals, made orthogonal by Löwdin's method, and our own script averages over energy, so counts and shares are approximate.", "A shell's centre is the mean energy of the middle 80% of its filled states, over all its element's atoms, and its marks are the means around their 10% and 90% points. Its count includes its share of the bonds, so a formally empty shell has one too.", "Energies are from the Fermi level, and states are counted down to −12 eV, or −17 for V 3d. A shell may have gaps between its marks, so its centre is a mean and needn't be a level. Weight in a distant band can pull a mark far out, and the centre too.", "Densities of states are of both spins, and are converged to about 5%, except beside narrow peaks and in dips. Those at the Fermi level are averaged over about 0.1 eV, so beside a steep edge they take in its tail.", "The rest of the states lies in shells that aren't named, such as most elements' outer s, or in no orbital, as between the atoms. Most metals' empty p shells aren't projected on, so their neighbours' counts and shares take in part of that weight.", "The remaining notes are on the crystal's structure and ground state.", "r²SCAN puts the magnetic metals Cr, Fe and Co too low in energy beside many of their compounds, so one that has been made can seem unstable, most of all where that element is among its competing phases.", "r²SCAN can give a metal moments that are too large, or that the real one lacks, and can choose the wrong order."], "structure": {"cell": {"a": 3.965, "b": 11.842, "c": 6.848}, "sites": [["V", "4i", 0, 0.3429, 0], ["Fe", "2a", 0, 0, 0], ["Fe", "2d", 0, 0, 0.5], ["Fe", "4j", 0, 0.3293, 0.5], ["Rh", "4l", 0, 0.5, 0.262], ["Rh", "8n", 0, 0.168, 0.2441]], "relaxed_in": "r²SCAN", "starting_structure": "a calculated one from the Alexandria database"}, "values": {"filled_shells": {"V 3d": {"electrons_per_atom": 3.7, "centre_eV": -2.38, "lower_mark_eV": -4.7, "upper_mark_eV": -0.4}, "Fe 3d": {"electrons_per_atom": 6.5, "centre_eV": -3.6, "lower_mark_eV": -5.4, "upper_mark_eV": -1.1}, "Rh 4d": {"electrons_per_atom": 8.4, "centre_eV": -3.04, "lower_mark_eV": -5.2, "upper_mark_eV": -1.0}}, "states_at_the_fermi_level_per_eV_per_atom": 0.69, "mean_states_per_eV_per_atom_in_ranges_from_the_fermi_level": {"−1.5 to 0 eV": 0.93, "−0.3 to 0 eV": 0.68, "0 to 0.3 eV": 0.8, "0 to 1.5 eV": 1.11}, "shares_at_the_fermi_level_percent": {"Fe 3d": 32, "Rh 4d": 30, "V 3d": 23, "the rest": 14}, "states_at_the_fermi_level_per_eV_per_atom_of_its_element": {"V 3d": 0.96, "Fe 3d": 0.67, "Rh 4d": 0.41}}, "ground_state": {"method": "r²SCAN", "program": "our DFT code", "energy_above_hull_meV_per_atom": 50, "magnetic_order": "ferrimagnetic"}, "notes_on_the_results": {"notes": ["Within 1.5 eV of the Fermi level the density of states, per eV and atom and averaged over about 0.1 eV, is highest (1.47) at +1.20 eV. Within 1.5 eV of the Fermi level it is lowest (0.66) at −0.10 eV."]}, "run_times": {"this_property": ["Our DFT code, r²SCAN single point with density of states (12 atoms, 500 k-points, 3,240-point k-mesh for the density of states, spin-polarised): 68 s on 16 vCPUs (AMD EPYC)."]}}